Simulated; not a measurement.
{"material": "Pm-3m NdB₆(111) on Cmcm CsCuO(110)", "family": "metals on semiconductors and insulators", "design": {"substrate": "CsCuO", "film": "NdB6", "fit": 1}, "method": "One abrupt interface between two stoichiometric slabs in vacuum, at 0 K, with the film strained to the substrate. Indices are on the axes of each space group's standard setting. Each crystal was relaxed beforehand in r²SCAN+rVV10 in VASP. The learned potential PET-MAD ranked its faces and endings, and with D3 chose the arrangement, and but for magnetic metals and some other magnets set the film's thinning and inner displacements and each slab's far face, which DFT holds as they are. r²SCAN+rVV10 in our DFT code (PAW, 480 eV, dipole correction) relaxed up to 6 Å on each side of the interface, and the same atoms of each slab alone, for up to three pairs of endings. The values are those of the pair with the highest work of separation less the cost of its two cuts, which is the potential's less what the bare slabs gain in DFT. Band edges are those of the unstrained bulk crystals in HSE06, plus any spin–orbit shift from r²SCAN in VASP, lined up by the atoms' potentials in each slab's middle, and followed to the interface along any field there.", "check_against_measurements": {"summary": "The barriers were compared with published measurements on 249 pairs, whatever face was measured and with a pair's two barriers related by its measured gap, and were 0.45 eV off for electrons and 0.53 for holes (root mean square), with the largest misses on wide gaps. Their differences between two substrates under one metal beat predicting none, though for electrons only narrowly without the gaps of over 5 eV, but those between two metals on one substrate didn't: they were 0.44 eV off against 0.38, though 70% of those measured at 0.2 eV or more had the right sign. The works were compared with those of 62 pairs, mostly from liquid drops on ceramics or glass and then raised by 28% (the median by which the solid metals' calculated surface energies exceed their liquids' measured surface tensions), and were 0.76 J/m² too high on average, most of all on nitrides, SiC and diamond, and their differences were worse than predicting none (1.04 against 0.54 J/m²). The dipole is unchecked. Where two metals' barriers were calculated to differ by 0.65 eV or more, the measured difference was typically a third of that, so a ranking of metals is the calculation's, and may not hold in real contacts. The 25 electron barriers that were calculated at 0.6 eV or less, with 1.5 eV or more for holes, were 0.5 eV too low on average. About a fifth of the library was added after this comparison: most of its magnets, ordered alloys and semimetals, every crystal of over 24 atoms, and those with Pr, Nd or a noble gas. Eleven electron barriers with those metals, seven of them Cr's, were then 0.77 eV off, or 0.43 without Cr on BN, which was 2.2 eV too low. Three more were stopped unfinished.", "properties": {"electron barrier": {"bar": "missed, with an error in a change of substrate of 0.63 eV, against a bar of 0.40 and 1.31 for predicting no change", "least_change_taken_as_resolved": "0.65 eV"}, "hole barrier": {"bar": "missed, with an error in a change of substrate of 0.80 eV, against a bar of 0.40 and 1.71 for predicting no change", "least_change_taken_as_resolved": "0.8 eV"}}, "failed": {"a barrier's change between two metals on one substrate": "an error of 0.44 eV, against a bar of 0.40 and 0.38 for predicting no change", "work of separation": "an error in a change of 1.04 J/m², against a bar of 0.45 and 0.54 for predicting no change"}}, "known_limit": "Against measurements of liquid metals on crystals with a gap, this method's works of separation did worse than predicting no change. They are those of ideal, clean faces, and can be many times the measured ones, above all on diamond, SiC and nitrides.", "warnings": ["The 4f electrons of Nd are held in the core, as for a trivalent atom, by pslibrary's PAW files with an added f projector that was set by agreement with VASP.", "Nothing tests how far the two crystals would react in time, or whether this interface could be grown. Other faces, endings or oxygen contents can give very different values."], "caution": "Some of these results are doubtful; see the notes after them.", "substrate": {"formula": "CsCuO", "space_group": "Cmcm", "lattice_lengths_A": [6.007, 10.218, 4.916], "face": "(110)", "cells_in_the_ending": 1, "outer_planes_before_relaxing": "Cs, O at 1.0 Å, Cu₂ at 1.7 Å, O at 2.3 Å", "on_the_relaxed_bare_face": "each element's outermost atom lies at a depth of 0.0 Å for Cs, 1.0 Å for O and 1.6 Å for Cu", "hse06_gap_eV": 2.19, "r2scan_rvv10_gap_without_spin_orbit_coupling_eV": 1.18, "spin_orbit_coupling_included": true, "bare_ionisation_energy_eV": 2.43, "bare_electron_affinity_eV": 0.25}, "film": {"formula": "NdB6", "space_group": "Pm-3m", "lattice_lengths_A": [4.124, 4.124, 4.124], "face": "(111)", "cells_in_the_ending": 1, "outer_planes_before_relaxing": "B₃, Nd at 0.5 Å, B₃ at 1.0 Å, B₃ at 2.4 Å", "on_the_relaxed_bare_face": "each element's outermost atom lies at a depth of 0.0 Å for B and 0.5 Å for Nd", "note": "The lattice lengths are the unstrained crystal's, and the bare levels the strained film's.", "bare_work_function_eV": 4.08}, "fit": "2 cells of NdB₆(111) on 2 of CsCuO(110), with [10-1] along [1-10], in 58.3 Å² and 130 atoms; the film is strained by +1.6% and −2.7% in the plane and +0.4% along its normal", "values": {"electron_barrier_eV": 1.52, "hole_barrier_eV": 0.67, "work_of_separation_J_per_m2": 0.34, "shortest_distance_across_A": 3.3, "interface_dipole_eV": 2.32}, "standard_errors": {"electron_barrier_eV": 0.2, "hole_barrier_eV": 0.2, "interface_dipole_eV": 0.2}, "definitions": {"electron_barrier_eV": "The substrate's conduction edge less the Fermi level.", "hole_barrier_eV": "The Fermi level less the substrate's valence edge.", "work_of_separation_J_per_m2": "The energy to part the interface into two relaxed slabs, with the film still strained.", "shortest_distance_across_A": "The shortest distance between an atom of the substrate and one of the film.", "interface_dipole_eV": "How far joining raises the film's levels against the substrate's, from where a common vacuum level puts them.", "standard_errors": "Rough allowances for tied endings, a field in a slab, charge in r²SCAN's bands or a semimetal's gap on the k-mesh. They aren't statistical, and leave out the method's own error."}, "search": ["the learned potential PET-MAD, with D3's dispersion, relaxed 32 placings, and has a work of separation of 0.37 J/m² for this one", "CsCuO ends, before relaxing and in one cell of its face, in Cs, O at 1.0 Å, Cu₂ at 1.7 Å, O at 2.3 Å", "NdB₆ ends, before relaxing and in one cell of its face, in B₃, Nd at 0.5 Å, B₃ at 1.0 Å, B₃ at 2.4 Å", "the potential has no spin, and was given La in place of Nd"], "other_endings": [], "bonding": "shortest distance across 3.30 Å (B–Cs, the film's atom first); contacts within 1.17 times their covalent radii and 0.7 Å of both atoms' shortest: B–Cs 3.4 per nm² at 3.30–3.31 Å", "structure": {"cell_A": [[0.0, 5.926, 0.0], [-9.832, 0.0, 0.0], [0.0, 0.0, 51.2]], "symbols": "Cs O Cu Cu O Cs Cs O Cu Cu O Cs Cs O Cu Cu O Cs Cs O Cu Cu O Cs Cs O Cu Cu O Cs Cs O Cu Cu O Cs Cs O Cu Cu O Cs Cs O Cu Cu O Cs Cs O Cu Cu O Cs Cs O Cu Cu O Cs B B B Nd B B B B B B Nd B B B B B B Nd B B B B B B Nd B B B B B B Nd B B B B B B Nd B B B B B B Nd B B B B B B Nd B B B B B B Nd B B B B B B Nd B B B", "substrate_atoms": 60, "positions_from_the_learned_potential_A": [[-3.68, 3.44, 6.82], [-1.24, 5.01, 7.82], [-4.93, 0.28, 8.42], [-2.46, 0.28, 8.42], [-3.7, 1.48, 9.04], [-1.23, 3.07, 10.1], [-3.69, 0.39, 11.96], [-1.23, 2.05, 12.94], [-4.92, 3.21, 13.62], [-2.46, 3.21, 13.62], [-3.69, 4.36, 14.3], [-1.23, 0.1, 15.27], [-3.69, 3.27, 17.14], [-1.23, 4.93, 18.11], [-4.92, 0.16, 18.8], [-2.46, 0.16, 18.8], [-3.69, 1.32, 19.48], [-1.23, 2.98, 20.45], [-3.69, 0.22, 22.32], [-1.23, 1.88, 23.29], [-4.92, 3.04, 23.97], [-2.46, 3.04, 23.97], [-3.69, 4.2, 24.65], [-1.23, 5.86, 25.63], [-3.66, 3.29, 27.55], [-1.22, 4.85, 28.56], [-4.93, 0.19, 29.1], [-2.46, 0.12, 29.14], [-3.68, 1.33, 29.69], [-1.27, 2.74, 30.97], [-8.6, 3.44, 6.82], [-6.16, 5.01, 7.82], [-0.01, 0.28, 8.42], [-7.38, 0.28, 8.42], [-8.61, 1.48, 9.04], [-6.15, 3.07, 10.1], [-8.6, 0.39, 11.96], [-6.15, 2.05, 12.94], [0.0, 3.21, 13.62], [-7.37, 3.21, 13.62], [-8.6, 4.36, 14.3], [-6.15, 0.1, 15.27], [-8.6, 3.27, 17.14], [-6.15, 4.93, 18.11], [0.0, 0.16, 18.8], [-7.37, 0.16, 18.8], [-8.6, 1.32, 19.48], [-6.15, 2.98, 20.45], [-8.6, 0.22, 22.32], [-6.15, 1.88, 23.29], [0.0, 3.04, 23.97], [-7.37, 3.04, 23.97], [-8.6, 4.2, 24.65], [-6.15, 5.86, 25.63], [-8.62, 3.27, 27.59], [-6.18, 4.95, 28.48], [-0.0, 0.12, 29.19], [-7.38, 0.19, 29.16], [-8.63, 1.32, 29.81], [-6.09, 3.04, 30.83], [-7.8, 2.49, 44.38], [-4.26, 4.65, 44.37], [-7.79, 0.88, 44.38], [-5.02, 1.69, 43.95], [-7.14, 3.79, 43.63], [-5.67, 4.65, 43.6], [-7.14, 5.51, 43.62], [-6.17, 5.52, 42.13], [-7.65, 4.65, 42.15], [-6.17, 3.77, 42.13], [-3.4, 4.65, 41.59], [-5.54, 0.8, 41.15], [-4.05, 1.68, 41.15], [-5.55, 2.57, 41.15], [-4.55, 2.57, 39.7], [-6.04, 1.68, 39.71], [-4.55, 0.8, 39.71], [-6.7, 4.64, 39.19], [-3.92, 3.77, 38.71], [-7.35, 1.68, 38.7], [-3.92, 5.53, 38.71], [-7.85, 2.57, 37.26], [-4.43, 4.65, 37.27], [-7.85, 0.8, 37.26], [-5.06, 1.69, 36.8], [-7.22, 3.77, 36.28], [-5.74, 4.65, 36.27], [-7.22, 5.52, 36.28], [-6.24, 5.51, 34.79], [-7.71, 4.64, 34.81], [-6.24, 3.78, 34.8], [-8.38, 1.65, 34.51], [-5.58, 0.87, 34.04], [-4.2, 1.69, 34.02], [-5.59, 2.49, 34.04], [-2.88, 5.46, 44.38], [-9.18, 1.68, 44.37], [-2.88, 3.84, 44.38], [-0.1, 4.65, 43.95], [-2.22, 0.82, 43.63], [-0.76, 1.68, 43.6], [-2.22, 2.55, 43.62], [-1.26, 2.56, 42.13], [-2.74, 1.69, 42.15], [-1.26, 0.81, 42.13], [-8.32, 1.69, 41.59], [-0.63, 3.76, 41.15], [-8.96, 4.65, 41.15], [-0.63, 5.53, 41.15], [-9.47, 5.53, 39.7], [-1.13, 4.64, 39.71], [-9.47, 3.77, 39.71], [-1.78, 1.68, 39.19], [-8.84, 0.8, 38.71], [-2.43, 4.65, 38.7], [-8.84, 2.56, 38.71], [-2.93, 5.54, 37.26], [-9.35, 1.69, 37.27], [-2.93, 3.77, 37.26], [-0.14, 4.64, 36.8], [-2.3, 0.82, 36.28], [-0.82, 1.69, 36.27], [-2.3, 2.57, 36.28], [-1.33, 2.56, 34.8], [-2.79, 1.7, 34.81], [-1.32, 0.83, 34.79], [-3.47, 4.68, 34.49], [-0.68, 3.85, 34.03], [-9.11, 4.65, 34.02], [-0.67, 5.47, 34.03]], "relaxed_positions_A": [[-3.68, 3.44, 6.82], [-1.24, 5.01, 7.82], [-4.93, 0.28, 8.42], [-2.46, 0.28, 8.42], [-3.7, 1.48, 9.04], [-1.23, 3.07, 10.1], [-3.69, 0.39, 11.96], [-1.23, 2.05, 12.94], [-4.92, 3.21, 13.62], [-2.46, 3.21, 13.62], [-3.69, 4.36, 14.3], [-1.23, 0.1, 15.27], [-3.69, 3.27, 17.14], [-1.23, 4.93, 18.11], [-4.92, 0.16, 18.8], [-2.46, 0.16, 18.8], [-3.69, 1.32, 19.48], [-1.23, 2.98, 20.45], [-3.69, 0.22, 22.32], [-1.23, 1.88, 23.29], [-4.92, 3.04, 23.97], [-2.46, 3.04, 23.97], [-3.69, 4.2, 24.65], [-1.23, 5.86, 25.63], [-3.69, 3.25, 27.52], [-1.24, 4.83, 28.59], [-4.96, 0.15, 29.12], [-2.49, 0.09, 29.16], [-3.71, 1.3, 29.69], [-1.33, 2.79, 30.93], [-8.6, 3.44, 6.82], [-6.16, 5.01, 7.82], [-0.01, 0.28, 8.42], [-7.38, 0.28, 8.42], [-8.61, 1.48, 9.04], [-6.15, 3.07, 10.1], [-8.6, 0.39, 11.96], [-6.15, 2.05, 12.94], [0.0, 3.21, 13.62], [-7.37, 3.21, 13.62], [-8.6, 4.36, 14.3], [-6.15, 0.1, 15.27], [-8.6, 3.27, 17.14], [-6.15, 4.93, 18.11], [0.0, 0.16, 18.8], [-7.37, 0.16, 18.8], [-8.6, 1.32, 19.48], [-6.15, 2.98, 20.45], [-8.6, 0.22, 22.32], [-6.15, 1.88, 23.29], [0.0, 3.04, 23.97], [-7.37, 3.04, 23.97], [-8.6, 4.2, 24.65], [-6.15, 5.86, 25.63], [-8.66, 3.23, 27.56], [-6.2, 4.91, 28.51], [-0.03, 0.09, 29.23], [-7.42, 0.15, 29.18], [-8.65, 1.29, 29.83], [-6.2, 2.99, 30.8], [-7.75, 2.5, 44.31], [-4.22, 4.65, 44.31], [-7.75, 0.88, 44.32], [-4.97, 1.7, 43.89], [-7.1, 3.79, 43.56], [-5.63, 4.65, 43.54], [-7.09, 5.52, 43.56], [-6.13, 5.52, 42.07], [-7.61, 4.65, 42.09], [-6.13, 3.78, 42.07], [-3.36, 4.66, 41.53], [-5.5, 0.8, 41.09], [-4.0, 1.69, 41.08], [-5.5, 2.57, 41.09], [-4.51, 2.57, 39.64], [-6.0, 1.69, 39.65], [-4.51, 0.81, 39.64], [-6.65, 4.65, 39.13], [-3.89, 3.77, 38.67], [-7.3, 1.69, 38.66], [-3.89, 5.53, 38.67], [-7.81, 2.57, 37.24], [-4.42, 4.65, 37.25], [-7.81, 0.8, 37.24], [-5.04, 1.69, 36.75], [-7.21, 3.76, 36.25], [-5.71, 4.65, 36.24], [-7.21, 5.53, 36.25], [-6.22, 5.52, 34.78], [-7.73, 4.64, 34.8], [-6.23, 3.77, 34.79], [-8.34, 1.64, 34.53], [-5.58, 0.86, 33.98], [-4.19, 1.68, 33.97], [-5.59, 2.48, 34.0], [-2.84, 5.46, 44.31], [-9.13, 1.69, 44.31], [-2.83, 3.85, 44.32], [-0.06, 4.66, 43.89], [-2.18, 0.83, 43.56], [-0.71, 1.69, 43.54], [-2.18, 2.55, 43.56], [-1.21, 2.56, 42.07], [-2.69, 1.69, 42.09], [-1.21, 0.82, 42.07], [-8.28, 1.7, 41.53], [-0.58, 3.77, 41.09], [-8.92, 4.65, 41.08], [-0.58, 5.54, 41.09], [-9.42, 5.53, 39.64], [-1.08, 4.65, 39.65], [-9.42, 3.77, 39.64], [-1.74, 1.69, 39.13], [-8.81, 0.81, 38.67], [-2.38, 4.65, 38.66], [-8.81, 2.57, 38.67], [-2.89, 5.54, 37.24], [-9.33, 1.69, 37.25], [-2.9, 3.77, 37.24], [-0.13, 4.65, 36.75], [-2.29, 0.81, 36.25], [-0.79, 1.69, 36.24], [-2.3, 2.58, 36.25], [-1.31, 2.57, 34.79], [-2.81, 1.7, 34.8], [-1.31, 0.83, 34.78], [-3.43, 4.69, 34.54], [-0.68, 3.86, 33.99], [-9.11, 4.66, 33.96], [-0.67, 5.48, 33.97]], "largest_force_eV_per_A": 0.059}, "notes_on_the_results": {"warnings": ["The Fermi level has reached r²SCAN's own valence band, whose carriers hold it back, so the barriers are less sure. The edges are read just behind the relaxed atoms.", "The calculated cell of CsCuO differs in shape from its measured one by over 5%, so the fit and the strains may not be the real crystal's."]}, "run_times": ["structure search with the learned potential PET-MAD and D3 (130 atoms): 223 s on 16 vCPUs (AMD EPYC).", "r²SCAN+rVV10 potentials and edges of a bulk crystal in our DFT code (6 atoms): 5 s on 16 vCPUs (AMD EPYC).", "HSE06 band edges of a bulk crystal in our DFT code (6 atoms): 8 s on 16 vCPUs (AMD EPYC).", "r²SCAN+rVV10 relaxation of a slab in our DFT code, 3 runs (60 to 130 atoms): 78 to 1,375 s each on 16 vCPUs (Intel Xeon).", "r²SCAN+rVV10 single point of a slab in our DFT code, 3 runs (60 to 130 atoms): 40 to 292 s each on 16 vCPUs (Intel Xeon)."]}